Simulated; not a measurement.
{"formula": "KBaTaO4", "space_group": "I4mm", "property": "orbital make-up of the electronic states", "method": {"name": "r²SCAN, with Löwdin's projections of the states", "program": "our DFT code", "known_error": "In our tests on 61 crystals, our DFT code and VASP agreed within 0.05 eV on a centre and 1 point on a share nine times in ten, but another choice of orbitals often changes a share by 10 to 60% of itself, and typically moves a centre by 0.1 eV, or by 0.3 for an early metal's d and 0.7 for a metal's p."}, "notes": ["Our DFT code projects the states on free atoms' orbitals, made orthogonal by Löwdin's method, and our own script averages over energy, so counts and shares are approximate.", "A shell's centre is the mean energy of the middle 80% of its filled states, over all its element's atoms, and its marks are the means around their 10% and 90% points. Its count includes its share of the bonds, so a formally empty shell has one too.", "What a shell has below the lowest energy that is counted, as in the 2s bands of N, O and F, is left out, so its count can be short.", "Energies are from the valence-band top, and states are counted down to −12 eV, or −17 for K 3p and Ba 5p. A shell may have gaps between its marks, so its centre is a mean and needn't be a level. Weight in a distant band can pull a mark far out, and the centre too.", "The shares of the highest filled and the lowest empty state are means over any states that are degenerate with them. Those within 0.3 eV can differ, since a flatter band nearby can outweigh that state.", "The rest of the states lies in shells that aren't named, such as most elements' outer s, or in no orbital, as between the atoms. Most metals' empty p shells aren't projected on, so their neighbours' counts and shares take in part of that weight.", "The empty d shell of Ba is projected on for the shares, and not for the counts.", "The d shell of Ba is wide enough to take in part of the neighbours' states, so its weight in the filled states can be too high.", "These states are calculated without spin–orbit coupling, which would split Ba 5p and Ta 5d.", "The remaining notes are on the crystal's structure and ground state.", "The gap in r²SCAN is typically 20 to 30% too narrow, by our tests."], "structure": {"cell": {"a": 4.019, "c": 13.487}, "sites": [["K", "2a", 0, 0, 0], ["Ba", "2a", 0, 0, 0.305], ["Ta", "2a", 0, 0, 0.6453], ["O", "2a", 0, 0, 0.504], ["O", "2a", 0, 0, 0.7964], ["O", "4b", 0, 0.5, 0.1531]], "relaxed_in": "r²SCAN", "starting_structure": "a calculated one from the Alexandria database"}, "values": {"filled_shells": {"K 3p": {"electrons_per_atom": 6.0, "centre_eV": -11.77, "lower_mark_eV": -11.9, "upper_mark_eV": -11.7}, "Ba 5p": {"electrons_per_atom": 5.9, "centre_eV": -10.63, "lower_mark_eV": -10.9, "upper_mark_eV": -9.7}, "Ta 5d": {"electrons_per_atom": 2.4, "centre_eV": -3.45, "lower_mark_eV": -5.4, "upper_mark_eV": -1.9}, "O 2p": {"electrons_per_atom": 5.1, "centre_eV": -1.87, "lower_mark_eV": -4.2, "upper_mark_eV": -0.4}}, "shares_within_0.3_eV_of_the_valence_band_top_percent": {"O 2p": 94, "Ba 5d": 2, "the rest": 3}, "shares_within_0.3_eV_of_the_conduction_band_bottom_percent": {"Ta 5d": 94, "O 2p": 3, "Ba 5d": 2, "the rest": 1}, "shares_of_the_highest_filled_state_percent": {"O 2p": 96, "Ta 5d": 1, "the rest": 3}, "shares_of_the_lowest_empty_state_percent": {"Ta 5d": 97, "Ba 5d": 2, "the rest": 1}}, "ground_state": {"method": "r²SCAN", "program": "our DFT code", "energy_above_hull_meV_per_atom": 0, "magnetic_order": "none"}, "notes_on_the_results": {"notes": ["The highest energy at which K 3p holds most of the states is −11.66 eV, and the next band begins 0.55 eV above that. The highest energy at which Ba 5p holds most of the states is −10.36 eV, and the next band begins 4.65 eV above that."]}, "run_times": {"this_property": ["Our DFT code, r²SCAN single point with density of states, 2 runs (7 atoms, 7×7×7 k-mesh, 15×15×15 k-mesh for the density of states): 20 to 23 s each on 16 vCPUs (Intel Xeon).", "Of these, the runs added for the analysis of the shells (methods run: r²SCAN) used 5.3 vCPU-minutes.", "Of these, the runs added for the analysis of the band edges (methods run: r²SCAN) used 6.1 vCPU-minutes.", "A calculation may also rest on runs that weren't added for it."]}}